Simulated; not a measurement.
{"material": "Os(0001) on WO₂(100) (tugarinovite structure)", "family": "metal films on metallic oxides", "design": {"metal": "Os(0001)", "substrate": "WO2(100)"}, "interface": "Os(0001) on WO₂(100) (tugarinovite structure)", "metal_structure": "hcp", "model": "A clean film on a clean face, at 0 K. It is strained to a common cell with at least six of its atoms to a layer, and never to a smaller one or a multiple of that, even where the two lattices match, so it usually meets the face at many different sites. The work of adhesion is the work to part them, or twice the metal's surface energy if that is less. The contact angle follows from it by the Young–Dupré equation.", "method": "r²SCAN+rVV10 with PAW at 450 eV, in the DFT code. The learned potential PET-MAD searched for the face's reconstruction and the film's placing, and DFT relaxed the lowest that it found, with the ceramic's lower half held and the film's outer layers rigid. There is no dipole correction. Each material's crystal and surface energy, and an insulator's band edges, were calculated once beforehand, and aren't among this design's timed runs.", "check_against_measurements": {"summary": "No measurement of wetting was found for these crystals, so the values are unchecked. On insulating oxides and halides, the same method's changes were 0.73 J/m² off, against 0.84 for predicting none.", "properties": {}}, "known_limit": "There is no Hubbard U, and no spin unless the metal is a magnet, so the oxide's metal ions at the cut face may be poorly described.", "work_of_adhesion_J_per_m2": 2.35, "work_to_part_J_per_m2": 2.35, "work_to_part_before_sides_relax_J_per_m2": 3.32, "work_to_part_by_PET_MAD_J_per_m2": 1.75, "given_back_as_sides_relax_J_per_m2": {"film": 0.07, "ceramic": 0.9}, "contact_angle_degrees": 111, "metal_surface_energy_J_per_m2": 3.64, "ceramic_surface_energy_mean_of_both_faces_J_per_m2": 1.91, "first_layer_above_highest_ceramic_atom_angstrom": 1.99, "first_layer_to_nearest_ceramic_atom": {"Os–O": {"least_angstrom": 2.07, "mean_angstrom": 2.63, "film_atoms": 13, "film_atoms_near_the_least": 6, "near_means_within_angstrom": 0.35}, "Os–W": {"least_angstrom": 2.63, "mean_angstrom": 2.97, "film_atoms": 13, "film_atoms_near_the_least": 8, "near_means_within_angstrom": 0.35}}, "in_the_top_angstrom_of_a_cell_of_the_bare_face": "2 O and 2 W", "area_angstrom2": 83.2, "film_principal_strains": [0.0428, -0.0496], "angle_as_laid_between_film_shortest_in_plane_bond_and_face_shortest_repeat_degrees": 9.4, "k_mesh": [4, 3, 1], "crystals": ["WO₂ is indexed in P21/c, with a = 5.550 Å, b = 4.898 Å, c = 5.660 Å, β = 120.7°, as DFT relaxed it. It started from the Crystallography Open Database's entry 1548686, which PET-MAD relaxed first."], "structure_relaxed_by_PET_MAD": {"cell_angstrom": [[4.898, 5.66, 0.0], [-9.797, 5.66, 0.0], [0.0, 0.0, 27.805]], "elements": ["O", "O", "O", "O", "O", "O", "W", "W", "W", "W", "W", "W", "O", "O", "O", "O", "O", "O", "O", "O", "O", "O", "O", "O", "W", "W", "W", "W", "W", "W", "O", "O", "O", "O", "O", "O", "O", "O", "O", "O", "O", "O", "W", "W", "W", "W", "W", "W", "O", "O", "O", "O", "O", "O", "O", "O", "O", "O", "O", "O", "W", "W", "W", "W", "W", "W", "O", "O", "O", "O", "O", "O", "Os", "Os", "Os", "Os", "Os", "Os", "Os", "Os", "Os", "Os", "Os", "Os", "Os", "Os", "Os", "Os", "Os", "Os", "Os", "Os", "Os", "Os", "Os", "Os", "Os", "Os", "Os", "Os", "Os", "Os", "Os", "Os", "Os", "Os", "Os", "Os", "Os", "Os", "Os", "Os", "Os", "Os", "Os", "Os", "Os", "Os", "Os", "Os", "Os", "Os", "Os", "Os"], "positions_angstrom": [[-6.232, 4.989, 5.501], [3.564, 4.989, 5.501], [-1.334, 4.989, 5.501], [-1.116, 7.819, 5.5], [-6.015, 7.819, 5.5], [-1.116, 2.159, 5.5], [-0.146, 6.212, 6.256], [-5.044, 6.212, 6.256], [-0.146, 0.552, 6.256], [-2.304, 9.043, 6.255], [2.594, 3.383, 6.255], [-2.304, 3.383, 6.255], [-3.549, 7.511, 6.683], [1.35, 1.851, 6.683], [1.35, 7.511, 6.683], [-3.8, 10.34, 6.681], [1.099, 4.68, 6.681], [-3.8, 4.68, 6.681], [-6.266, 3.849, 7.868], [-6.266, 9.509, 7.868], [-1.368, 3.849, 7.868], [-1.082, 6.678, 7.869], [-5.981, 6.678, 7.869], [-1.082, 1.018, 7.869], [-2.514, 7.92, 8.403], [-7.413, 7.92, 8.403], [-2.514, 2.26, 8.403], [-4.834, 10.75, 8.404], [0.064, 5.09, 8.404], [-4.834, 5.09, 8.404], [-3.93, 9.081, 9.163], [0.968, 3.421, 9.163], [-3.93, 3.421, 9.163], [-3.418, 6.251, 9.163], [-8.316, 6.251, 9.163], [1.481, 6.251, 9.163], [-1.503, 7.928, 10.204], [-6.402, 7.904, 10.201], [-1.45, 2.311, 10.184], [-5.887, 5.09, 10.19], [3.953, 5.08, 10.193], [-0.943, 5.126, 10.204], [-4.927, 3.398, 11.009], [-4.956, 9.004, 11.031], [0.017, 3.452, 11.014], [-2.435, 6.221, 11.03], [-7.364, 6.214, 11.01], [2.534, 6.29, 10.989], [-3.885, 7.415, 11.476], [1.083, 1.856, 11.502], [1.079, 7.485, 11.464], [-3.57, 10.274, 11.54], [1.458, 4.686, 11.51], [-3.511, 4.628, 11.459], [-1.42, 6.711, 12.634], [-6.323, 6.627, 12.605], [-1.286, 1.102, 12.568], [-5.977, 3.858, 12.608], [-5.926, 9.488, 12.673], [-1.035, 3.925, 12.583], [-7.408, 4.986, 13.246], [2.514, 5.164, 13.22], [-2.456, 5.041, 13.303], [-4.914, 7.764, 13.343], [0.086, 2.335, 13.328], [0.011, 7.902, 13.281], [-3.406, 8.884, 13.74], [1.521, 3.626, 13.822], [-3.345, 3.345, 13.75], [-4.124, 5.986, 13.744], [-8.67, 6.45, 13.838], [1.004, 6.298, 13.771], [4.404, 9.298, 15.841], [3.391, 6.794, 15.792], [7.046, 9.712, 15.82], [3.038, 11.574, 15.804], [1.794, 8.933, 15.837], [5.648, 11.998, 15.837], [0.386, 11.227, 15.804], [-0.825, 8.501, 15.812], [-1.158, 13.353, 15.816], [-2.258, 10.704, 15.9], [1.509, 13.861, 15.802], [-3.785, 12.773, 15.852], [-4.999, 10.264, 15.918], [4.413, 10.996, 17.97], [3.236, 8.36, 17.958], [7.042, 11.409, 17.935], [2.879, 13.158, 17.966], [1.776, 10.57, 17.911], [0.602, 7.91, 17.927], [0.258, 12.742, 17.919], [-0.846, 10.126, 17.976], [-1.282, 14.883, 17.961], [-2.371, 12.297, 17.996], [-3.52, 9.665, 17.98], [5.867, 8.765, 17.955], [-5.025, 11.874, 17.963], [4.497, 9.39, 20.149], [3.367, 6.778, 20.149], [7.135, 9.825, 20.149], [2.99, 11.567, 20.149], [1.859, 8.954, 20.149], [5.627, 12.002, 20.149], [0.352, 11.131, 20.149], [-0.778, 8.519, 20.149], [-1.155, 13.308, 20.149], [-2.286, 10.696, 20.149], [1.482, 13.744, 20.149], [-3.793, 12.873, 20.149], [-4.923, 10.261, 20.149], [4.371, 10.986, 22.305], [3.241, 8.374, 22.305], [7.009, 11.422, 22.305], [2.864, 13.163, 22.305], [1.734, 10.551, 22.305], [0.603, 7.939, 22.305], [0.226, 12.728, 22.305], [-0.904, 10.116, 22.305], [-1.281, 14.905, 22.305], [-2.411, 12.292, 22.305], [-3.542, 9.68, 22.305], [5.879, 8.809, 22.305], [-5.049, 11.857, 22.305]]}, "structure_relaxed_by_DFT": {"cell_angstrom": [[4.898, 5.66, 0.0], [-9.797, 5.66, 0.0], [0.0, 0.0, 27.805]], "elements": ["O", "O", "O", "O", "O", "O", "W", "W", "W", "W", "W", "W", "O", "O", "O", "O", "O", "O", "O", "O", "O", "O", "O", "O", "W", "W", "W", "W", "W", "W", "O", "O", "O", "O", "O", "O", "O", "O", "O", "O", "O", "O", "W", "W", "W", "W", "W", "W", "O", "O", "O", "O", "O", "O", "O", "O", "O", "O", "O", "O", "W", "W", "W", "W", "W", "W", "O", "O", "O", "O", "O", "O", "Os", "Os", "Os", "Os", "Os", "Os", "Os", "Os", "Os", "Os", "Os", "Os", "Os", "Os", "Os", "Os", "Os", "Os", "Os", "Os", "Os", "Os", "Os", "Os", "Os", "Os", "Os", "Os", "Os", "Os", "Os", "Os", "Os", "Os", "Os", "Os", "Os", "Os", "Os", "Os", "Os", "Os", "Os", "Os", "Os", "Os", "Os", "Os", "Os", "Os", "Os", "Os"], "positions_angstrom": [[-6.232, 4.989, 5.501], [3.564, 4.989, 5.501], [-1.334, 4.989, 5.501], [-1.116, 7.819, 5.5], [-6.015, 7.819, 5.5], [-1.116, 2.159, 5.5], [-0.146, 6.212, 6.256], [-5.044, 6.212, 6.256], [-0.146, 0.552, 6.256], [-2.304, 9.043, 6.255], [2.594, 3.383, 6.255], [-2.304, 3.383, 6.255], [-3.549, 7.511, 6.683], [1.35, 1.851, 6.683], [1.35, 7.511, 6.683], [-3.8, 10.34, 6.681], [1.099, 4.68, 6.681], [-3.8, 4.68, 6.681], [-6.266, 3.849, 7.868], [-6.266, 9.509, 7.868], [-1.368, 3.849, 7.868], [-1.082, 6.678, 7.869], [-5.981, 6.678, 7.869], [-1.082, 1.018, 7.869], [-2.514, 7.92, 8.403], [-7.413, 7.92, 8.403], [-2.514, 2.26, 8.403], [-4.834, 10.75, 8.404], [0.064, 5.09, 8.404], [-4.834, 5.09, 8.404], [-3.93, 9.081, 9.163], [0.968, 3.421, 9.163], [-3.93, 3.421, 9.163], [-3.418, 6.251, 9.163], [-8.316, 6.251, 9.163], [1.481, 6.251, 9.163], [-1.504, 7.961, 10.21], [-6.402, 7.938, 10.205], [-1.445, 2.326, 10.196], [-5.889, 5.122, 10.198], [3.945, 5.099, 10.201], [-0.955, 5.143, 10.209], [-4.92, 3.428, 10.991], [-4.968, 9.027, 11.01], [0.016, 3.469, 11.015], [-2.424, 6.252, 11.01], [-7.368, 6.223, 10.997], [2.527, 6.301, 10.987], [-3.907, 7.426, 11.463], [1.089, 1.87, 11.501], [1.069, 7.494, 11.453], [-3.565, 10.288, 11.515], [1.442, 4.695, 11.507], [-3.506, 4.65, 11.452], [-1.421, 6.724, 12.646], [-6.341, 6.616, 12.609], [-1.3, 1.096, 12.58], [-5.974, 3.86, 12.61], [-5.926, 9.48, 12.676], [-1.032, 3.912, 12.615], [-7.403, 4.976, 13.243], [2.492, 5.178, 13.222], [-2.463, 5.081, 13.268], [-4.92, 7.771, 13.308], [0.073, 2.321, 13.309], [0.041, 7.936, 13.249], [-3.415, 8.853, 13.739], [1.53, 3.598, 13.817], [-3.317, 3.342, 13.743], [-4.147, 5.962, 13.723], [-8.69, 6.411, 13.814], [0.971, 6.283, 13.757], [4.438, 9.261, 15.82], [3.424, 6.79, 15.767], [7.076, 9.657, 15.777], [3.036, 11.509, 15.8], [1.813, 8.893, 15.816], [5.675, 11.965, 15.819], [0.404, 11.173, 15.792], [-0.801, 8.438, 15.803], [-1.128, 13.296, 15.8], [-2.233, 10.663, 15.855], [1.529, 13.797, 15.792], [-3.763, 12.748, 15.829], [-4.971, 10.23, 15.875], [4.421, 10.948, 17.934], [3.267, 8.324, 17.912], [7.058, 11.371, 17.91], [2.902, 13.112, 17.942], [1.792, 10.525, 17.901], [0.624, 7.88, 17.915], [0.258, 12.688, 17.915], [-0.848, 10.072, 17.942], [-1.259, 14.843, 17.911], [-2.357, 12.251, 17.964], [-3.499, 9.638, 17.944], [5.893, 8.742, 17.927], [-5.023, 11.817, 17.911], [4.506, 9.354, 20.074], [3.376, 6.741, 20.074], [7.144, 9.789, 20.074], [2.999, 11.53, 20.074], [1.868, 8.918, 20.074], [5.636, 11.966, 20.074], [0.361, 11.095, 20.074], [-0.769, 8.483, 20.074], [-1.146, 13.272, 20.074], [-2.276, 10.66, 20.074], [1.492, 13.707, 20.074], [-3.784, 12.836, 20.074], [-4.914, 10.224, 20.074], [4.38, 10.95, 22.229], [3.25, 8.338, 22.229], [7.018, 11.385, 22.229], [2.873, 13.127, 22.229], [1.743, 10.514, 22.229], [0.612, 7.902, 22.229], [0.236, 12.691, 22.229], [-0.895, 10.079, 22.229], [-1.272, 14.868, 22.229], [-2.402, 12.256, 22.229], [-3.532, 9.644, 22.229], [5.888, 8.773, 22.229], [-5.04, 11.821, 22.229]]}, "run_times": ["search of a film's placings with PET-MAD (124 atoms): 166 s on 16 vCPUs (AMD EPYC).", "r²SCAN+rVV10 relaxation of a slab, 5 runs (52 to 124 atoms): 68 to 675 s each on 16 vCPUs (AMD EPYC, Intel Xeon)."]}